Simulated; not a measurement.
{"formula": "BaBiO3", "space_group": "P2_1/c", "property": "large polarons", "method": {"name": "r²SCAN, by Fröhlich's model and Feynman's solution of it, from the band masses, the Born charges and the vibrations at Γ", "program": "dft", "known_error": "In our tests on six simple semiconductors and halides, the electrons' coupling lay within 20% of the value that follows from measurements in five (listed by Devreese, arXiv:cond-mat/0004497) and was half of it in CuCl (whose measured phonon we took from memory), and holes, edges of d or f bands and compounds of Pb, Bi or Po weren't tested."}, "notes": ["Spin–orbit coupling is left out. Where an edge is made of the levels of Bi, other than s levels, it can change that carrier's mass severalfold, and the other values change with the mass.", "Masses are in electron masses, at the polar phonons' energy from each band edge, and α is the Fröhlich coupling. The model leaves out short-range forces, which can trap a carrier whatever its α.", "Here k is in the reciprocal vectors of the cell that is given."], "caution": "Some of these results are doubtful; see the notes after them.", "values": {"electron_frohlich_coupling": 0.825, "electron_polaron_binding_meV": 38, "electron_polaron_mass_m_e": 0.29, "hole_frohlich_coupling": null, "hole_polaron_binding_meV": null, "hole_polaron_mass_m_e": null, "mean_longitudinal_polar_phonon_meV": 45}, "structure": {"cell": {"a": 6.2, "b": 6.154, "c": 10.645, "beta": 125.31}, "sites": [["Ba", "4e", 0.243, 0.0103, 0.7491], ["Bi", "2a", 0, 0, 0], ["Bi", "2d", 0.5, 0, 0.5], ["O", "4e", 0.1871, 0.2455, 0.461], ["O", "4e", 0.2127, 0.7295, 0.4616], ["O", "4e", 0.3103, 0.0071, 0.2395]], "relaxed_in": "r²SCAN", "starting_structure": "a measured one from the Crystallography Open Database"}, "ground_state": {"method": "r²SCAN", "program": "dft", "energy_above_hull_meV_per_atom": 0, "magnetic_order": "none"}, "notes_on_the_results": {"notes": ["ε∞ is 8.38 and ε₀ is 34.4, and 1/ε∞ − 1/ε₀, as a mean over directions, is 0.0903. The longitudinal polar modes that screen most lie between 21 and 65 meV. One mean stands for them only roughly.", "Electrons, at the zone-boundary point k = (0.5, 0, 0): the conductivity mass is 0.25, and α uses ⟨√m⟩² = 0.26, over 2 bands. Summed over the polar modes, α is 0.83, and with a mean phonon of 45 meV the length √(ħ/2mω) is 18.0 Å. The polaron is bound by 37.6 meV, and its mass is 0.29.", "Holes, at the zone-boundary point k = (0.5, 0.5, 0): the conductivity mass is 0.49, and α uses ⟨√m⟩² = 0.90, over 2 bands. Summed over the polar modes, α is 1.53, and with a mean phonon of 45 meV the length √(ħ/2mω) is 9.7 Å. The polaron is bound by 70.7 meV, and its mass is 0.76. With the band's anisotropy, the coupling adds to the polaron's mass, to first order, as α = 2.27 would in a round band. The bands' mixing, which is left out, would make the polaron heavier. By direction and band, the masses run from about 0.35 to 42 or more, so one mass stands for them only roughly. The conductivity mass and the polaron's mass are unsure, since they depend on how the band is interpolated and averaged between the calculated directions. The band is no ellipsoid, and by a rough estimate its warping could change the polaron's mass by over a fifth. None of these numbers for the holes counts as a value, since in some directions their band turns back short of the energy at which its mass is fitted, so that the fitted masses jump from one direction to the next, and since in r²SCAN another valley, or a flat stretch of the band, lies within 0.05 eV of their edge, and the model leaves that out. By another interpolation of the bands, summed over the whole zone with any other valleys, the conductivity mass is about 0.67 instead.", "Each band within 0.12 eV of an edge is calculated out to 0.4 Å⁻¹ from it, and interpolated smoothly between the calculated directions. The conductivity mass is from the carriers' mean squared speed in those bands, by Boltzmann's weights. Their kT is set to two fifths of the phonons' energy, so that a parabolic band's current would be carried at that energy.", "For the coupling and the range of masses, a band is taken as a parabola in each direction, which understates α and the polaron's mass where it flattens further out. Where it doesn't reach the phonons' energy, the parabola is fitted where it comes nearest to that, and is rough. In the coupling, a split-off band counts by its Boltzmann factor at 300 K, or is left out if it's over 0.04 eV away and flat in some direction. A polaron's mass is the conductivity mass times the factor that Feynman's whole solution gives for the ellipsoid that best fits its band.", "With so narrow a calculated gap, ε∞ and a light band's mass can be far off, and the polarons' values with them.", "The remaining notes are on the crystal's structure and ground state.", "In r²SCAN, a gap as narrow as this crystal's is often half the real one, or less."]}, "run_times": {"this_property": ["r²SCAN DFPT Γ-point phonons, permittivity and Born charges with their ground state (20 atoms, 72 k-points, 384-point k-mesh for the density and further k-points of its own for the field's response): 4.7 min on 16 vCPUs (AMD EPYC).", "r²SCAN single point with band energies, 3 runs (20 atoms, 72 k-points): from 9 s (bands at 10 k-points) to 18 s (bands at 105 k-points) on 16 vCPUs (AMD EPYC), summing to 42 s.", "r²SCAN single point with band energies (20 atoms, 72 k-points, bands at 1 k-point): 17 s on 4 vCPUs (AMD EPYC).", "Together these used 87 vCPU-minutes."]}}